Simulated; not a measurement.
{"property": "capture of carriers at a defect's level", "host": "α-Al₂O₃", "formula": "Al2O3", "space_group": "R-3c", "defect": "C on a site of Al next to a vacancy of Al", "symbol": "C_Al–v_Al", "level": "(-2/-3)", "series": ["Capture at the levels of C_Al–v_Al in α-Al₂O₃", "Capture at the (-2/-3) level of C_Al in α-Al₂O₃, alone and with a neighbouring defect", "Capture at the (-2/-3) level of v_Al in α-Al₂O₃, alone and with a neighbouring defect"], "method": "Every value is calculated by DFT, and not measured, in our plane-wave PAW DFT code. Each is under its method's name: the screened hybrid HSE06; DD-r²SCAN, which is r²SCAN with a share of 1/ε∞ = 0.322 of unscreened exact exchange; the middle-range hybrid HISS; or plain r²SCAN, whose gap is too narrow. The cell has 190 sites, on r²SCAN's lattice, with one mean-value k-point and smooth cutoffs centred on 510 eV (HSE06 and HISS) and 540 eV (DD-r²SCAN and r²SCAN). Each charge's start came from a search of many sites, shapes and spins in r²SCAN and HSE06, on an earlier build. HSE06 relaxed those starts. To find two states that a downhill path joins, one charge's structure is then given the other charge and relaxed. Each method relaxed both states at those spins, and followed each along the line through the minima, with closed shells kept unpolarised. Lower electronic states were searched for at both minima's structures, and not at the other points. The points take a looser SCF tolerance than the default, which moved a test's energy by under 0.2 meV. Where the carrier leaves its orbital on the defect, the difference of the two curves is extended as a straight line. Levels have Kumagai and Oba's correction (Phys. Rev. B 89, 195205), and count from that method's own band edges. The ions beyond the cell are added, as a second vibration that a point charge displaces, to the relaxation energies, Huang–Rhys factors, light, barriers and cross-sections. Cross-sections follow Alkauskas, Yan and Van de Walle (Phys. Rev. B 90, 075202), on each method's anharmonic curves. All take HSE06's electron–phonon coupling with the bands within 26 meV of the edge, uncorrected for the cell's charge, and a point charge's Sommerfeld factor at HSE06's harmonic mean mass. That analysis is by our own code. There is no spin–orbit coupling, dispersion term, vibrational entropy or narrowing of the gap by vibrations.", "lab_check": {"result": "This kind missed most of the marks that were set before it was compared with measurements. Only its levels passed. The figures are HSE06's, mostly for Si, Ge and GaN, and no gate oxide or silicon nitride was checked.", "levels": "Passed in HSE06 and DD-r²SCAN, and missed in the other two. 55 of 57 were found, and missed by 0.13 eV on average (10% of the gap), and by up to 0.67. DD-r²SCAN's missed by 0.13, HISS's by 0.18 and r²SCAN's by 0.28. Differences within a host missed by 0.14 eV, which is 90% of their mean size, though those over 0.2 eV had the right sign in 93% of pairs. The only three in oxides (Ga₂O₃ and ZnO) were all about 0.4 eV too shallow (34 to 71% of their depth). HSE06's gaps of GaN and AlN are 8% too narrow, and the other hybrids' 5 to 16% too wide. Oxides' gaps may be further off.", "relaxation_energies": "Missed. 20 were too large by 0.17 eV on average (53% of the measured mean), as an offset and not a factor, and the other hybrids' were larger still. In GaN about 0.07 eV of that comes from how the measured ones are defined. Changes within a host were good to 28%, and those over 0.1 eV had the right sign in 96% of pairs. Ten phonon energies were 37% too low, largely as they leave out the ions beyond the cell.", "light": "Missed. All 16 energies were too low, by 0.45 eV on average (17%; DD-r²SCAN's missed by 12% and HISS's by 11%) and by up to 1.3 in ZnO, though changes over 0.2 eV within a host all had the right sign. Ten widths in GaN were within 11% on average, but their order was unreliable.", "cross_sections": "Missed badly. 30 of 44 got a value. The 16 that release under three times their relaxation energy were off by a median factor of 10, and by up to 10⁵. The other 14 were off by a median factor of about 6,000, and by up to 10¹⁰ or more, nearly all too low, as were all 7 at attractive centres.", "barriers": "Missed. The cross-sections' own had a value for only 11, which missed by 0.02 eV on average, or as much as their size. Of the 16 classical barriers on the curves, 8 were under 0.1 eV, and the rest were 0.12 to 2.3 eV. So a high barrier or a small cross-section here doesn't show that the real capture is slow."}, "known_error": "A random sample, of 69 levels of 25 defects, was repeated in HSE06 in a cell about twice as large, at one k-point. In gaps over 2 eV the levels moved by 0.3% of the gap on average, the relaxation energies by 1.5% of their mean and the barriers by 5% of theirs. In narrower gaps those were 1.3%, 7% and 27%, the last mostly in a few cases. Cross-sections typically moved under twofold, but at worst by over 10⁵ (in Ge). By the later, fuller set of those repeats, about one in nine distances between the minima, and one in seven Huang–Rhys factors, moved by 10% or more. Searching 26 crossings in all coordinates changed their barriers by about 20% of their mean, and lowered 5 by over 0.1 eV. In a small cell, VASP's HSE06 repeated 172 sums of the two relaxation energies to 0.3% of their mean in the wider gaps, and to 0.5% in the narrower. In one more it ended in another electronic state, and was 55% higher. A barrier that rests on an extended curve is rough. Searching 61 defects again, with three times the random moves, found a lower state at 7 of their 183 stable charges (4%).", "definitions": "Q is the mass-weighted distance along the straight line from the higher charge's minimum (x = 0) to the lower's (x = 1). A charge's relaxation energy is its energy at the other's structure above its own minimum. Its phonon energy is from the cell's curvature along Q about that minimum, and its Huang–Rhys factor counts the phonons in its relaxation. A barrier on the curves is the least classical energy at which the two states meet, with the carrier at its band's edge. Tunnelling or a crossing off the line can make a real activation energy far lower, and a repulsive centre's field adds to it. Marcus's is (released − λ)²/4λ, for the mean relaxation energy λ, where the two are within twofold. A capture is inverted if it releases more than the final charge's relaxation energy. Light's energies are vertical ones, between the level and that band's edge. They're given where they lie in the gap and both charges keep the carrier on the defect, and don't show that it glows. A width is at half height, for a Gaussian. It takes one vibration along the line for all those in the cell, and so is narrower than they would give wherever soft and stiff ones both take part. A cross-section is for direct capture by many phonons alone, into one final structure, and is the coefficient over √(3kT/m), with the density-of-states mass. It leaves out capture through excited or hydrogen-like states, other vibrations, Auger capture and light, so a real one can be far larger. The carrier is taken to be in its band, though many oxides trap holes by themselves. A host's atom between the sites, with an empty site beside it, has sometimes just swung aside by about 1 Å, with its bonds whole. A small v is a vacancy.", "notes_with_values_in_HSE06_unless_they_name_another_method": ["Some of these results are doubtful; see the notes after them."], "band_gap_eV": {"HSE06": 8.11, "DD-r²SCAN": 10.15, "HISS": 9.45, "r²SCAN": 7.15}, "level_above_valence_band_eV": {"HSE06": 6.18, "DD-r²SCAN": 7.09, "HISS": 6.73, "r²SCAN": 5.25}, "distance_between_the_minima_u½Å": {"HSE06": 1.57, "DD-r²SCAN": 1.6, "HISS": 1.58, "r²SCAN": 1.57}, "longest_move_of_an_atom_Å": {"HSE06": 0.27, "DD-r²SCAN": 0.28, "HISS": 0.27, "r²SCAN": 0.28}, "part_of_each_relaxation_energy_from_ions_beyond_the_cell_eV": 0.39, "states": [{"charge": -2, "net_spin_μB": 0, "structure_in_HSE06": "One Al lies between the sites, with 6 O at 1.89 to 1.94 Å. One C lies between the sites, with 3 O at 1.28 Å. A 6-fold site of Al is empty, 1.86 Å from the Al and 5.20 Å from the C. A 6-fold site of Al is empty, 4.64 Å from the Al and 1.30 Å from the C. A 6-fold site of Al is empty, 1.99 Å from the Al and 1.35 Å from the C. Those two atoms are 3.34 Å apart.", "relaxation_energy_eV": {"HSE06": 2.32, "DD-r²SCAN": 2.51, "HISS": 2.48, "r²SCAN": 2.19}, "phonon_energy_meV": {"HSE06": 82, "DD-r²SCAN": 84, "HISS": 85, "r²SCAN": 82}, "Huang_Rhys_factor": {"HSE06": 27.0, "DD-r²SCAN": 29.0, "HISS": 28.0, "r²SCAN": 26.0}}, {"charge": -3, "net_spin_μB": 1, "structure_in_HSE06": "One Al lies between the sites, with 6 O at 1.90 to 1.93 Å. One C lies between the sites, with 3 O at 1.38 Å. A 6-fold site of Al is empty, 1.87 Å from the Al and 5.48 Å from the C. A 6-fold site of Al is empty, 4.63 Å from the Al and 1.02 Å from the C. A 6-fold site of Al is empty, 1.98 Å from the Al and 1.63 Å from the C. Those two atoms are 3.60 Å apart.", "relaxation_energy_eV": {"HSE06": 1.98, "DD-r²SCAN": 2.14, "HISS": 2.08, "r²SCAN": 1.98}, "phonon_energy_meV": {"HSE06": 84, "DD-r²SCAN": 86, "HISS": 86, "r²SCAN": 84}, "Huang_Rhys_factor": {"HSE06": 22.0, "DD-r²SCAN": 24.0, "HISS": 23.0, "r²SCAN": 22.0}}], "electron_capture": {"reaction": "C_Al–v_Al(-2) + e⁻ → C_Al–v_Al(-3)", "centre": "repulsive", "energy_released_eV": {"HSE06": 1.94, "DD-r²SCAN": 3.06, "HISS": 2.71, "r²SCAN": 1.91}, "barrier_on_the_curves_eV": {"HSE06": 0.0, "r²SCAN": 0.0}, "Marcus's_barrier_eV": {"HSE06": 0.01, "DD-r²SCAN": 0.06, "HISS": 0.02, "r²SCAN": 0.0}, "emitted_light_eV": {"DD-r²SCAN": 0.92, "HISS": 0.63}, "absorbed_light_that_frees_the_carrier_eV": {"HSE06": 4.26, "DD-r²SCAN": 5.58, "HISS": 5.19, "r²SCAN": 4.1}, "doubts_on_the_cross_section": "The coupling along the line is very weak, as it is where symmetry forbids it, so other vibrations, or a band just past the edge, may carry the capture.", "direct_multiphonon_cross_section_at_300_K_cm²": {"HSE06": 3.6e-21, "DD-r²SCAN": 1e-22, "HISS": 6.8e-22, "r²SCAN": 3.5e-21}, "its_range_among_the_hybrids_in_decades": 1.6, "in_HSE06": {"coupling_eV_per_u½Å": 0.0025, "coupling_taken_at": "C_Al–v_Al(-3)", "Sommerfeld_factor_at_300_K": 0.00023, "coefficient_at_300_K_cm³_per_s": 6.7e-14, "cross_section_cm²": {"150 K": 2.9e-22, "450 K": 1.1e-20}, "its_activation_energy_near_300_K_eV": 0.08}}, "hole_capture": {"reaction": "C_Al–v_Al(-3) + h⁺ → C_Al–v_Al(-2)", "centre": "attractive", "energy_released_eV": {"HSE06": 6.18, "DD-r²SCAN": 7.09, "HISS": 6.73, "r²SCAN": 5.25}, "barrier_on_the_curves_eV": {"HSE06": "over 2.5", "DD-r²SCAN": "over 2.5", "HISS": "over 2.5"}, "Marcus's_barrier_eV": {"HSE06": 1.88, "DD-r²SCAN": 2.43, "HISS": 2.17, "r²SCAN": 1.2}, "emitted_light_eV": {"HSE06": 3.85, "DD-r²SCAN": 4.57, "HISS": 4.25, "r²SCAN": 3.05}, "its_width_at_0_K_eV": {"HSE06": 0.98, "DD-r²SCAN": 1.04, "HISS": 1.05, "r²SCAN": 0.91}, "absorbed_light_that_frees_the_carrier_eV": {"DD-r²SCAN": 9.23, "HISS": 8.82}, "doubts_on_the_cross_section": "An attractive centre often captures much faster through its hydrogen-like states.", "direct_multiphonon_cross_section_at_300_K_cm²": {"HSE06": "under 1e-24", "DD-r²SCAN": "under 1e-24", "HISS": "under 1e-24", "r²SCAN": 2.8e-23}, "in_HSE06": {"coupling_eV_per_u½Å": 0.056, "coupling_taken_at": "C_Al–v_Al(-2)", "Sommerfeld_factor_at_300_K": 46.0}}, "agreement_between_methods": {"the_level_lies": {"in the gap's upper half": "HSE06, DD-r²SCAN, HISS and r²SCAN"}, "the_lower_barrier_on_the_curves_is": {"the electron's": "HSE06, DD-r²SCAN, HISS and r²SCAN"}, "the_electron's_capture_is": {"not inverted": "HSE06 and r²SCAN", "inverted": "DD-r²SCAN and HISS"}, "the_hole's_capture_is": {"inverted": "HSE06, DD-r²SCAN, HISS and r²SCAN"}, "range_of_λ_among_the_hybrids_as_percent_of_its_mean": 8}, "atoms_in_HSE06": {"orbital_that_takes_the_carrier": "By Löwdin's projections at x = 0.5 and one k-point, which can make like atoms differ, it has 60% on C1 (mostly p), 10% on O3 (mostly p), 10% on O2 (mostly p) and 10% on O1 (mostly p), and 0% on the half of the atoms that is furthest from the defect.", "bonds_and_near_distances_that_change_most_Å_from_-2_to_-3": ["Al6–O3 2.019 → 1.906", "Al5–O1 2.019 → 1.906", "Al7–O2 2.019 → 1.906", "Al4–O3 1.977 → 1.879", "O1–Al2 1.977 → 1.879", "Al3–O2 1.977 → 1.879", "O1–O2 2.221 → 2.317", "O2–O3 2.221 → 2.317", "O1–O3 2.221 → 2.317"], "shortest_distances_between_a_vacancy's_neighbours_Å": ["O–O 2.22 → 2.32 (2.53 in the perfect crystal)", "O–O 2.22 → 2.32 (2.53 in the perfect crystal)", "O–O 2.22 → 2.32 (2.53 in the perfect crystal)", "O–O 2.68 → 2.67 (2.53 in the perfect crystal)", "O–O 2.68 → 2.67 (2.53 in the perfect crystal)", "O–O 2.68 → 2.67 (2.53 in the perfect crystal)"], "columns": "atom | place at x = 0, in Å from the defect's middle | move to x = 1, in Å | moments at x = 0 and 1, in μB | Bader charges likewise", "nearest_atoms": ["Al1 | 0.00 0.00 1.62 | 0.00 0.00 -0.01 | 0.00 0.00 | 2.58 2.58", "C1 | 0.00 0.00 -1.72 | 0.00 0.00 -0.28 | 0.00 0.58 | 2.43 1.72", "O1 | -1.28 -0.01 -1.70 | -0.06 0.04 0.03 | 0.00 0.10 | -1.42 -1.46", "O2 | 0.64 1.11 -1.70 | 0.06 0.03 0.03 | 0.00 0.10 | -1.42 -1.46", "O3 | 0.65 -1.11 -1.70 | 0.00 -0.07 0.03 | 0.00 0.10 | -1.42 -1.46", "O4 | 0.93 1.37 2.54 | 0.00 0.00 0.01 | 0.00 0.00 | -1.72 -1.73", "O5 | 0.73 -1.49 2.54 | 0.00 0.00 0.01 | 0.00 0.00 | -1.72 -1.73", "O6 | -1.65 0.12 2.54 | 0.00 0.00 0.01 | 0.00 0.00 | -1.73 -1.73", "O7 | -0.73 1.49 0.60 | 0.00 0.00 0.02 | 0.00 0.00 | -1.72 -1.72", "O8 | -0.92 -1.38 0.60 | 0.00 0.00 0.02 | 0.00 0.00 | -1.72 -1.72", "O9 | 1.65 -0.11 0.60 | 0.00 0.00 0.02 | 0.00 0.00 | -1.72 -1.72", "O10 | -1.03 1.50 -3.90 | -0.01 0.01 -0.01 | 0.00 0.01 | -1.70 -1.70", "O11 | -0.78 -1.64 -3.90 | -0.01 -0.01 -0.01 | 0.00 0.01 | -1.70 -1.70", "O12 | 1.81 0.14 -3.90 | 0.01 0.00 -0.01 | 0.00 0.01 | -1.70 -1.70", "Al2 | -2.33 -1.40 -0.75 | 0.05 0.06 -0.02 | 0.00 0.01 | 2.59 2.59", "Al3 | -0.04 2.71 -0.75 | 0.03 -0.08 -0.02 | 0.00 0.01 | 2.59 2.59", "Al4 | 2.37 -1.32 -0.75 | -0.08 0.02 -0.02 | 0.00 0.01 | 2.59 2.59", "Al5 | -2.33 1.43 -2.66 | 0.04 -0.06 0.03 | 0.00 0.01 | 2.59 2.59", "Al6 | -0.07 -2.73 -2.66 | 0.03 0.06 0.03 | 0.00 0.01 | 2.59 2.59", "Al7 | 2.40 1.31 -2.66 | -0.07 0.00 0.03 | 0.00 0.01 | 2.59 2.59"]}, "curves_in_HSE06": {"columns": "x | Q in u½Å | the cell's energy in eV above its own minimum, of C_Al–v_Al(-2) | of C_Al–v_Al(-3). Brackets mark a point that the curve leaves out, as one charge's electrons are changing their state there or before it, and a dash one that wasn't obtained.", "points": ["-1.16 | -1.83 | 2.596 | 4.320", "-0.85 | -1.33 | 1.395 | 3.429", "-0.55 | -0.86 | 0.596 | 2.760", "-0.26 | -0.42 | 0.139 | 2.171", "0.00 | 0.00 | 0.000 | 1.586", "0.25 | 0.39 | 0.127 | 1.006", "0.50 | 0.79 | 0.503 | 0.487", "0.75 | 1.18 | 1.114 | 0.129", "1.00 | 1.57 | 1.929 | 0.000", "1.26 | 1.98 | 2.961 | 0.149", "1.53 | 2.40 | 4.125 | 0.596", "1.81 | 2.85 | 5.485 | 1.384", "2.13 | 3.35 | 7.101 | 2.569"]}, "host_crystal": {"primitive_cell_Å": ["-4.7596 0.0000 0.0000", "2.3798 -4.1219 0.0000", "-2.3798 1.3740 4.3321"], "supercell_matrix": [[-2, -3, -1], [0, 2, -1], [3, 0, -1]], "nearest_image_Å": 12.7, "means_over_directions_in_r²SCAN": {"optical_permittivity": 3.1, "static_permittivity": 10.1, "mean_longitudinal_optical_phonon_meV": 108}, "masses_of_one_band_and_valley_in_HSE06": {"electron": {"density_of_states": 0.38, "harmonic_mean": 0.38}, "hole": {"density_of_states": 2.1, "harmonic_mean": 0.9}}}, "notes_on_the_results": {"notes_with_values_in_HSE06_unless_they_name_another_method": ["In C_Al–v_Al(-2), C has left its site.", "In C_Al–v_Al(-3), C has left its site."]}, "run_times": ["HSE06 relaxation and search for lower electronic states in our DFT code, 3 runs (189 atoms): 19 to 33 s each on one H100.", "HSE06 in our DFT code: both charges' relaxations, the points of both curves, and the searches for lower electronic states (189 atoms): 151 s on one H100.", "HSE06 relaxation of the perfect supercell, and band edges in the primitive cell, in our DFT code (190 atoms): 22 s on one H200.", "HSE06 electron–phonon couplings with the band edges in our DFT code (189 atoms): 108 s on one H100.", "DD-r²SCAN in our DFT code: both charges' relaxations, the points of both curves, and the searches for lower electronic states (189 atoms): 220 s on one H100.", "DD-r²SCAN relaxation of the perfect supercell, and band edges in the primitive cell, in our DFT code (190 atoms): 14 s on one H200.", "HISS in our DFT code: both charges' relaxations, the points of both curves, and the searches for lower electronic states (189 atoms): 216 s on one H100.", "HISS relaxation of the perfect supercell, and band edges in the primitive cell, in our DFT code (190 atoms): 28 s on one H200.", "r²SCAN in our DFT code: both charges' relaxations, the points of both curves, and the searches for lower electronic states (189 atoms): 592 s on 32 vCPUs (Intel Xeon 6975P-C).", "r²SCAN relaxation of the perfect supercell, and band edges in the primitive cell, in our DFT code (190 atoms): 12 s on 32 vCPUs (AMD EPYC)."]}